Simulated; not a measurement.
{"formula": "Cd2TeSe", "space_group": "P-4m2", "property": "electronic permittivity and Born charges", "method": {"name": "HSE06 perturbation theory, with the ions held, on the structure from r²SCAN+rVV10", "program": "dft", "known_error": "In our tests of HSE06 on 19 crystals without moments, the electronic permittivity was typically 2% from the measured one, and at worst 35% too low."}, "notes": ["Those differ slightly, which adds to the error of any difference between the runs, and can by itself fail a check.", "The indices and the reflectance, at normal incidence, hold well below the gap and above the vibrations, and the polarisability is by Clausius and Mossotti's relation. A single permittivity is a mean over directions, and the single index and the reflectance follow from the mean electronic permittivity. The principal indices are listed lowest first, and the birefringence is their spread.", "Tensors have x along a and y in the plane of a and b, and a Born tensor is that of the atom at its site's listed position, with a row for each direction of the field.", "The structure's stability wasn't tested in HSE06.", "The values leave out spin–orbit coupling.", "The remaining notes are on the crystal's structure and ground state.", "Without spin–orbit coupling, a narrow gap in r²SCAN+rVV10 of a compound of Sb, Te, Hg or Tl can be too wide as well as too narrow.", "With spin–orbit coupling a gap in r²SCAN+rVV10 is usually too narrow, so it needn't be nearer the real one than the gap without."], "caution": "Some of these results are doubtful; see the notes after them.", "structure": {"cell": {"a": 4.47, "c": 6.284}, "sites": [["Cd", "2g", 0, 0.5, 0.2679], ["Te", "1a", 0, 0, 0], ["Se", "1c", 0.5, 0.5, 0.5]], "relaxed_in": "r²SCAN+rVV10", "starting_structure": "a calculated one from the Materials Project"}, "values": {"electronic_permittivity": 6.63, "refractive_index": 2.58, "principal_refractive_indices": [2.573, 2.576, 2.576], "birefringence": 0.003, "reflectance_below_the_gap": 0.194, "electronic_polarisability_Å3_per_formula_unit": 19.6, "electronic_permittivity_tensor": [[6.64, 0, 0], [0, 6.64, 0], [0, 0, 6.62]], "born_charges_e": [{"site": "Cd", "mean": 2.22, "tensor": [[2.28, 0, 0], [0, 2.17, 0], [0, 0, 2.22]]}, {"site": "Te", "mean": -2.05, "tensor": [[-1.98, 0, 0], [0, -1.98, 0], [0, 0, -2.19]]}, {"site": "Se", "mean": -2.4, "tensor": [[-2.47, 0, 0], [0, -2.47, 0], [0, 0, -2.25]]}]}, "ground_state": {"method": "r²SCAN+rVV10", "program": "dft", "energy_above_hull_meV_per_atom": 15, "magnetic_order": "none"}, "notes_on_the_results": {"notes": ["Where the gap without exact exchange is narrow or closed, as it is here, HSE06's electronic permittivity can be far off."]}, "run_times": {"this_property": ["HSE06 single point (4 atoms, 64 k-points): 16 s on 16 vCPUs (AMD EPYC).", "HSE06 DFPT permittivity and Born charges with their ground state (4 atoms, 64 k-points): 5.5 min on 16 vCPUs (Intel Xeon).", "HSE06 DFPT permittivity and Born charges with their ground state (4 atoms, 256 k-points, 600-point non-uniform k-mesh for the field's response in a reduced basis, 3×3×3 k-mesh for the exact exchange in that response): 7.8 min on 32 vCPUs (AMD EPYC).", "r²SCAN DFPT permittivity and Born charges with their ground state (4 atoms, 64 k-points): 43 s on 4 vCPUs (AMD EPYC).", "r²SCAN DFPT permittivity and Born charges with their ground state (4 atoms, 245 k-points, 1,296-point k-mesh for the density and further k-points of its own for the field's response): 49 s on 4 vCPUs (Intel Xeon 6975P-C).", "Together these used 5.8 vCPU-hours."]}}